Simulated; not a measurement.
{"formula": "LiEuSiO4", "space_group": "P2_1/c", "property": "relaxed structure and formation energy", "method": {"name": "r²SCAN", "program": "dft", "known_error": "On oxides and halides in our tests, it missed measured formation enthalpies by 0.07 eV per atom and volumes by 1% on average. Its competing phases and elements may have used any of our builds. Put on one zero, their energies agreed within 0.13 meV per atom in nine of ten, but about one magnetic run in fifty ended in another state."}, "notes": ["A learned potential took the relaxation's first steps, and DFT finished it. No distortion of lower symmetry was looked for, except any that an order of spins or orbitals brings, so the crystal may be unstable against one.", "The hull is built from a list of measured and predicted phases of these elements, in the same method. Most of those were relaxed by a learned potential and then loosely by DFT, which in a few left the potential's cell as it was.", "A label such as O1 counts that element's sites, in the structure's order.", "r²SCAN puts Eu's filled 4f levels too high, which narrows the gap of a compound of divalent Eu or closes it, and its volume can be 5% too small. It also binds trivalent Eu too weakly, by about 0.6 eV for each Eu atom beyond its usual error, in our test against measurement.", "Beside the open 4f shell of trivalent Ce, Eu or Yb, the gap in r²SCAN usually opens at the 4f levels, and was 4 to 8 times too narrow in our tests on five oxides.", "r²SCAN can choose the wrong magnetic order, or give one to a crystal that really has none."], "caution": "Some of these results are doubtful; see the notes after them.", "values": {"formation_energy_eV_per_atom": -3.0, "energy_above_hull_meV_per_atom": 5, "cohesive_energy_eV_per_atom": 5.83, "band_gap_eV": 0.67, "gap_is_direct": false, "least_direct_gap_eV": 0.7, "density_g_per_cm3": 4.81, "volume_Å3_per_atom": 12.38, "magnetic_order": "ferromagnetic", "kind_of_order_is_decided_in_this_method": false, "net_moment_μB_per_formula_unit": 6.0, "dimensions_of_bonding": 3, "is_polar": false, "nearest_neighbours_Å": {"Si–O": 1.63, "Li–O": 1.94, "Eu–O": 2.32}, "neighbours": {"Li": "5 O (4 at 1.94 to 2.07 and 1 at 2.72 Å) and 1 Li at 2.62 Å", "Eu": "7 O at 2.32 to 2.43 Å", "Si": "4 O (2 at 1.63, 1 at 1.64 and 1 at 1.66 Å) [SiO₄ tetrahedron, angles 102 to 116°]", "O1": "1 Si at 1.63 Å, 2 Li at 1.94 and 2.07 Å and 1 Eu at 2.38 Å", "O2 and O3": "1 Si at 1.64 to 1.66 Å, 1 Li at 2.01 to 2.04 Å and 2 Eu at 2.35 to 2.43 Å", "O4": "1 Si at 1.63 Å, 2 Eu at 2.32 and 2.34 Å and 1 Li at 2.72 Å"}, "shortest_distances_of_other_pairs_Å": {"Li–Si": 2.92, "Eu–Si": 3.05, "Li–Eu": 3.06, "Eu–Eu": 3.73, "Si–Si": 3.81}, "lowest_mixture_of_other_formulas": [{"formula": "Eu5Si3O13", "space_group": "P6_3/m", "share_of_atoms": 0.5, "formation_energy_eV_per_atom": -3.287, "structure_is_from": "the Materials Project"}, {"formula": "Li2SiO3", "space_group": "Cmc2_1", "share_of_atoms": 0.429, "formation_energy_eV_per_atom": -2.734, "structure_is_from": "the Materials Project"}, {"formula": "EuO2", "space_group": "C2/m", "share_of_atoms": 0.071, "formation_energy_eV_per_atom": -2.653, "structure_is_by_analogy": true}], "energy_above_that_mixture_meV_per_atom": 5}, "structure": {"cell": {"a": 5.488, "b": 6.252, "c": 10.972, "beta": 112.92}, "sites": [["Li", "4e", 0.0729, 0.1341, 0.4289], ["Eu", "4e", 0.449, 0.6211, 0.6501], ["Si", "4e", 0.0899, 0.6521, 0.3577], ["O", "4e", 0.1759, 0.6624, 0.9709], ["O", "4e", 0.2195, 0.0673, 0.9429], ["O", "4e", 0.2313, 0.6609, 0.251], ["O", "4e", 0.229, 0.1399, 0.2218]], "relaxed_in": "r²SCAN", "before_relaxation": {"source": "a guess, made by putting other elements into another crystal's structure, and relaxing or resizing it with learned potentials", "space_group": "P2_1/c", "cell": {"a": 5.485, "b": 6.265, "c": 10.99, "beta": 113.39}, "sites": [["Li", "4e", 0.0722, 0.1353, 0.43], ["Eu", "4e", 0.451, 0.6202, 0.6503], ["Si", "4e", 0.0888, 0.6532, 0.3581], ["O", "4e", 0.1758, 0.6624, 0.9721], ["O", "4e", 0.2183, 0.0668, 0.943], ["O", "4e", 0.229, 0.6634, 0.2515], ["O", "4e", 0.2318, 0.1409, 0.2213]]}}, "notes_on_the_results": {"notes": ["Through its 5 O, Li shares edges with 1 Li, 2 Eu and 1 Si, and corners with 4 Eu and 3 Si. Through its 7 O, Eu shares edges with 2 Li, 3 Eu and 2 Si, and corners with 4 Li and 3 Si. Through its 4 O, Si shares edges with 1 Li and 2 Eu, and corners with 3 Li and 3 Eu.", "The formation energy is relative to bcc Li, distorted bcc Eu (antiferromagnetic in r²SCAN), diamond Si and O₂ molecules.", "Learned potentials relaxed some other structures of this formula and put them higher, and DFT didn't calculate them, so one may still be lower. The nearest is in space group Pnma, and is estimated to lie about 20 meV per atom higher.", "The relaxed crystal is itself among the listed phases, one built by analogy with a form of LiYSiO₄.", "Its Eu has a moment of about 6 μB, which marks it as trivalent, or nearly so. The real trivalent ion has no moment in its ground state, since its orbital moment, which is left out here, cancels its spin. r²SCAN also puts its one empty majority-spin 4f level at or just above the Fermi level, which closes any real gap or makes it far too narrow.", "The magnetic order is undecided, since the lowest states are too close to rank with confidence.", "The gap depends on the order: in r²SCAN and on the same k-points, another state, with opposed spins and no net moment, has a gap that is 0.05 eV wider.", "The band gap is indirect, from a point near k = (0.12, 0.1, 0.15) to a point near k = (0.5, 0.44, 0). Both edges of the gap belong to the majority spin. The least direct gap within one spin lies at a point near k = (0.47, 0.37, −0.21). Here k is in the reciprocal axes of the conventional cell."]}, "run_times": {"relaxation_and_ground_state": ["The learned potential PET-OMat, first guess at the structure, which DFT may not use (28 atoms): 8 s on 4 vCPUs (Intel Xeon).", "r²SCAN single point (28 atoms, 24 k-points, spin-polarised): 44 s on 4 vCPUs (Intel Xeon).", "r²SCAN single point, 20 runs (spin-polarised): from 7 s (28 atoms, 36 k-points, light settings) to 1.7 min (28 atoms, 126 k-points) on 16 vCPUs, summing to 7.9 min.", "r²SCAN relaxation (28 atoms, 75 k-points, spin-polarised, 6 steps): 51 s on 16 vCPUs (Intel Xeon).", "r²SCAN single point with band energies, 2 runs (28 atoms, 126 k-points, spin-polarised): 33 s (bands at 75 k-points) and 63 s (bands at 127 k-points) on 16 vCPUs.", "Together these used 2.8 vCPU-hours."]}}